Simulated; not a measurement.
{"formula": "Ca3Pt8Au", "space_group": "R3m", "property": "Mössbauer parameters", "of": {"nucleus": "197Au"}, "method": {"name": "r²SCAN", "program": "dft", "known_error": "Those of linear gold(I) were 11 to 38% too small, and those of square-planar gold(III) up to 1.9 mm/s off, most of all where the measured one is near zero."}, "notes": ["Spin–orbit coupling is left out, which can move the gradients at and beside Pt and Au. In our tests it moved some heavy elements' by next to nothing, and Bi's in Bi₂Se₃ by over half."], "structure": {"cell": {"a": 5.362, "c": 26.346}, "sites": [["Ca", "3a", 0, 0, 0], ["Ca", "3a", 0, 0, 0.1297], ["Ca", "3a", 0, 0, 0.5122], ["Pt", "3a", 0, 0, 0.3172], ["Pt", "3a", 0, 0, 0.8175], ["Pt", "9b", 0.1673, 0.8327, 0.4006], ["Pt", "9b", 0.1667, 0.8333, 0.9009], ["Au", "3a", 0, 0, 0.6327]], "relaxed_in": "r²SCAN", "starting_structure": "a calculated one from the Alexandria database"}, "values": {"sites": {"Au": {"isomer_shift_mm_per_s": null, "quadrupole_splitting_mm_per_s": -0.12, "Vzz_1e21_V_per_m2": -1.18, "asymmetry": 0, "Vzz_axis": "along c (towards a neighbouring Ca)"}}}, "ground_state": {"method": "r²SCAN", "program": "dft", "energy_above_hull_meV_per_atom": 3, "magnetic_order": "none"}, "notes_on_the_results": {"notes": ["The parameters are for atoms at rest. Velocities are for the γ ray of 77.3 keV. The splitting has the sign of eQVzz, for the ground level's tabulated quadrupole moment Q of +547 mb (Stone, IAEA, INDC(NDS)-0833, 2021).", "At Au the isomer shift comes out as −0.07 mm/s.", "By Löwdin's projections in the DFT code, Au's d orbitals hold 9.78 electrons, and dxy + dx²−y² − (dxz + dyz)/2 − dz² is 0.00, with z along the axis of Vzz. These counts move charge from anions to cations, so they compare only between sites with like neighbours, and to about 0.03 electron. A positive imbalance makes Vzz more positive, but uneven p orbitals, which aren't counted, often outweigh it.", "The isomer shift is against a source in Pt, from the density at the nucleus by a straight line that is fitted to the measured shifts of 12 sites. It misses those by nearly a fifth of their range, so the shift isn't given as a value."]}, "run_times": {"this_property": ["r²SCAN single point with electric field gradients (12 atoms, 864 k-points): 3.4 min on 4 vCPUs (Intel Xeon).", "r²SCAN single point with electric field gradients on a coarser k-mesh as a check (12 atoms, 500 k-points): 48 s on 4 vCPUs (Intel Xeon).", "r²SCAN single point (12 atoms, 500 k-points): 60 s on 4 vCPUs (AMD EPYC).", "Together these used 21 vCPU-minutes."]}}